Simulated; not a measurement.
{"formula": "Sr2Rh4IrSn3", "space_group": "P-4m2", "property": "optical response and colour of a metal", "method": {"name": "r²SCAN", "program": "dft", "known_error": "In our tests on 21 metals, its reflectance near 633 nm missed the measured one by 4 percentage points in the median, but by 19 to 28 in copper, TiN and AuAl₂, and in an earlier test by 38 in VN."}, "notes": ["The spectrum is that of independent particles, without local fields or spin–orbit coupling. The free electrons' damping isn't calculated, but taken as 0.1 eV. The transitions between bands are smeared by 0.1 eV, and their lifetimes, which would smooth peaks and dips, are left out.", "A reflectance is a flat surface's at normal incidence, and the colour is that of its mirror reflection in daylight. They and ε are means over polarisations. The film is free-standing and has that mean ε, and the sunlight is AM1.5G. The sphere is far smaller than the wavelength, and a value for a range is a mean over photon energy.", "The lowest plasmon is taken as the first energy at which ε₁ rises through zero with an ε₂ under 2, or under 5 if that zero is sharp. The strongest peak of energy loss can lie far higher. Over 8 eV ε₁ often grazes zero, so the plasmon can be many eV wide, and another zero could have counted. Its energy hasn't been tested against measurement."], "values": {"unscreened_plasma_energy_of_free_electrons_eV": 2.99, "least_unscreened_plasma_energy_over_polarisations_eV": 2.81, "polarisation_of_plasmon_and_onset": "along c", "lowest_plasmon_eV": 13.6, "interband_onset_eV": null, "reflectance_percent": {"450 nm": 47, "550 nm": 52, "633 nm": 56, "650 nm": 57}, "permittivity_at_633_nm": {"ε1": -4.1, "ε2": 17}, "interband_ε2": {"0.5 eV": 50, "0.75 eV": 45, "1 eV": 39, "1.25 eV": 29, "1.5 eV": 24, "2 eV": 16, "3 eV": 11, "5 eV": 5.1}, "plasmonic_quality_−ε1/ε2_at_633_nm": 0.25, "colour_CIELAB": {"L*": 77, "a*": 2, "b*": 4, "C*": 5}, "sunlight_absorbed_by_an_opaque_piece_percent": 43, "daylight_through_a_10_nm_film_percent": 31, "width_of_hyperbolic_range_eV": 0.0, "absorption_of_a_small_sphere_in_water_um2_per_um3": {"400 to 700 nm": 20, "700 to 1350 nm": 5.5}, "mean_interband_ε2_from_800_to_2500_nm": 37}, "structure": {"cell": {"a": 4.45, "c": 10.748}, "sites": [["Sr", "2g", 0, 0.5, 0.2532], ["Rh", "1a", 0, 0, 0], ["Rh", "1b", 0.5, 0.5, 0], ["Rh", "2g", 0, 0.5, 0.6238], ["Ir", "1c", 0.5, 0.5, 0.5], ["Sn", "1d", 0, 0, 0.5], ["Sn", "2g", 0, 0.5, 0.8709]], "relaxed_in": "r²SCAN", "starting_structure": "a calculated one from the Alexandria database"}, "ground_state": {"method": "r²SCAN", "program": "dft", "energy_above_hull_meV_per_atom": 67, "magnetic_order": "none"}, "notes_on_the_results": {"notes": ["The free electrons' plasma energy is 2.99 eV (2.8 across c and 3.3 along c). The plasmon is given for light polarised along c, where the crystal conducts best. That polarisation's ε₁ first rises through zero at 0.59 eV, but with an ε₂ of 35 that is too damped to count as a plasmon. The lowest zero that is sharp, or has little loss, is the plasmon at 13.60 eV.", "For light polarised along c, the ε₂ of the transitions between bands is already over 1 at 0.3 eV, the lowest energy that is looked at, so no onset is given. A clear window, in which it stays under 1 just above the plasmon, is looked for only where the plasmon lies under 5 eV.", "The absorption of a small sphere of it in water has no strong, clear peak between 0.5 and 5 eV, but rises to 80 μm² per μm³ by 5 eV. The sphere's plasmon needs ε₁ near −3.5 and a small ε₂.", "From 3.32 eV to 4.42 eV, ε₁ is negative for one polarisation and positive for another, and that is the widest of several such stretches. But to count as hyperbolic it has to be larger in size than ε₂ in both, and no such range is 0.05 eV wide. Within that stretch it comes nearest at 3.69 eV, where ε is −2.0 + 8.5i across c and 1.8 + 7.8i along c."]}, "run_times": {"this_property": ["r²SCAN single point with independent-particle optics (10 atoms, 294 k-points, 147-point k-mesh for the optics, 172 bands, k·p interpolation between the k-points): 1.7 min on 4 vCPUs (AMD EPYC)."]}}